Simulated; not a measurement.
{"formula": "YRhO3", "space_group": "Pnma", "property": "Bader charges", "method": {"name": "r²SCAN, with Bader's analysis of the density", "program": "our DFT code", "known_error": "In our tests on over 100 crystals, our DFT code's and VASP's mean charges of an element differed by 0.01 e in the median, and by about 0.3 e at most, in perchlorates, where our DFT code's match a calculation with all the electrons."}, "notes": ["A Bader charge is not an oxidation state: in a salt it's usually smaller, and in an alloy it also counts how the atoms share the space.", "Our own script averages the atoms' charges, and gives any maximum of the density on a bond between two like atoms of a non-metal or metalloid to those atoms.", "The remaining notes are on the crystal's structure and ground state.", "In our tests on compounds of Rh, Ir, Pd, Pt or Au with oxygen or a halogen, the gap in r²SCAN was typically 30 to 50% narrower than HSE06's, which may itself be too wide."], "structure": {"cell": {"a": 5.751, "b": 7.586, "c": 5.227}, "sites": [["Y", "4c", 0.0836, 0.25, 0.4705], ["Rh", "4a", 0, 0, 0], ["O", "4c", 0.4489, 0.25, 0.6317], ["O", "8d", 0.1907, 0.5615, 0.6775]], "relaxed_in": "r²SCAN", "starting_structure": "a calculated one from the Materials Project"}, "values": {"mean_charges_e": {"Y": 2.24, "Rh": 1.3, "O": -1.18}, "mean_basin_volumes_Å3": {"Y": 11.7, "Rh": 11.7, "O": 11.2}}, "ground_state": {"method": "r²SCAN", "program": "our DFT code", "energy_above_hull_meV_per_atom": 0, "magnetic_order": "none"}, "run_times": {"this_property": ["Our DFT code, r²SCAN single point with Bader charges (20 atoms, 180 k-points): 27 s on 4 vCPUs (AMD EPYC)."]}}